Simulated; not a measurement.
{"formula": "SrNp2F11", "space_group": "Ibam", "property": "orbital make-up of the electronic states", "method": {"name": "r²SCAN+U (U = 1 eV on Np), with Löwdin's projections of the states", "program": "dft", "known_error": "We haven't tested it with a U on an f shell, and without a U another choice of orbitals often changes a share by 10 to 60% of itself, and typically moves a centre by 0.1 eV, or by 0.3 for an early metal's d and 0.7 for a metal's p."}, "notes": ["The DFT code projects the states on free atoms' orbitals, made orthogonal by Löwdin's method, and our own script averages over energy, so counts and shares are approximate.", "A shell's centre is the mean energy of the middle 80% of its filled states, over all its element's atoms, and its marks are the means around their 10% and 90% points. Its count includes its share of the bonds, so a formally empty shell has one too.", "What a shell has below the lowest energy that is counted, as in the 2s bands of N, O and F, is left out, so its count can be short.", "Energies are from the Fermi level, and states are counted down to −12 eV. A shell may have gaps between its marks, so its centre is a mean and needn't be a level. Weight in a distant band can pull a mark far out, and the centre too.", "The U lowers the filled states of the shell that it acts on and raises the empty ones, so these figures depend on its size.", "In reality the 5f states of Np are much changed by spin–orbit coupling and by correlation, which are left out, so their figures are only a rough guide.", "Densities of states are of both spins, and are converged to about 5%, except beside narrow peaks and in dips. Those at the Fermi level are averaged over about 0.1 eV, so beside a steep edge they take in its tail.", "The rest of the states lies in shells that aren't named, such as most elements' outer s, or in no orbital, as between the atoms. Most metals' empty p shells aren't projected on, so their neighbours' counts and shares take in part of that weight.", "The empty d shell of Sr is projected on for the shares, and not for the counts.", "The d shells of Sr and Np are wide enough to take in part of the neighbours' states, so their weight in the filled states and at the Fermi level can be too high.", "The remaining notes are on the crystal's structure and ground state.", "The ground state's moments on neptunium are the spins alone, without the orbital moments that spin–orbit coupling brings. The real moments on neptunium, and their order, may be quite different, or they may vanish.", "r²SCAN+U can choose the wrong magnetic order, or give one to a crystal that really has none."], "caution": "The crystal's structure or ground state is in some doubt; see the notes after the results.", "values": {"filled_shells": {"Np 6d": {"electrons_per_atom": 1.2, "centre_eV": -4.98, "lower_mark_eV": -5.8, "upper_mark_eV": -4.0}, "Np 5f": {"electrons_per_atom": 3.4, "centre_eV": -2.08, "lower_mark_eV": -4.5, "upper_mark_eV": -0.4}, "F 2p": {"electrons_per_atom": 5.5, "centre_eV": -4.01, "lower_mark_eV": -5.3, "upper_mark_eV": -3.1}}, "states_at_the_fermi_level_per_eV_per_atom": 0.41, "mean_states_per_eV_per_atom_in_ranges_from_the_fermi_level": {"−1.5 to 0 eV": 0.24, "−0.3 to 0 eV": 0.24, "0 to 0.3 eV": 0.24, "0 to 1.5 eV": 0.16}, "shares_at_the_fermi_level_percent": {"Np 5f": 83, "F 2p": 15, "the rest": 2}, "states_at_the_fermi_level_per_eV_per_atom_of_its_element": {"Sr 4d": 0.014, "Np 6d": 0.012, "Np 5f": 2.4, "F 2p": 0.077}}, "structure": {"cell": {"a": 8.434, "b": 10.522, "c": 11.412}, "sites": [["Sr", "4a", 0, 0, 0.25], ["Np", "8j", 0.1478, 0.3194, 0], ["F", "4d", 0.5, 0, 0], ["F", "8j", 0.1326, 0.7136, 0], ["F", "16k", 0.0911, 0.1862, 0.1326], ["F", "16k", 0.2338, 0.0743, 0.3692]], "relaxed_in": "r²SCAN+U (U = 1 eV on Np)", "starting_structure": "a calculated one from the Alexandria database"}, "ground_state": {"method": "r²SCAN+U", "program": "dft", "energy_above_hull_meV_per_atom": 57, "magnetic_order": "ferromagnetic", "kind_of_order_is_decided_in_this_method": false}, "notes_on_the_results": {"notes": ["Within 1.5 eV of the Fermi level the density of states, per eV and atom and averaged over about 0.1 eV, is highest (1.14) at the upper end of that range. Unaveraged, it is under 0.002, as in a gap or a very light band, from about +0.17 to +1.27 eV.", "The remaining notes are on the crystal's structure and ground state.", "The magnetic order is undecided, since the lowest states are too close to rank with confidence.", "The electrons with a U may settle in several states, and this is the lowest that a search found in this cell.", "The ground state's Fermi level lies about 0.2 eV above a gap of about 0.7 eV, with 2 electrons between them for every 28 atoms, and about 0.2 eV below a gap of about 1.1 eV, with 2 holes between them for every 28 atoms.", "The crystal comes out as a metal with its U, which suits insulators: a U favours moments, and an order of charges or orbitals that would open a gap can be missed."]}, "run_times": {"this_property": ["r²SCAN+U single point with density of states, 2 runs (28 atoms, 6×6×6 k-mesh, 10×10×10 k-mesh for the density of states, spin-polarised): 3.4 to 3.9 min each on 16 vCPUs (AMD EPYC).", "Of these, the runs added for the analysis of the shells (methods run: r²SCAN+U) used 62 vCPU-minutes.", "Of these, the runs added for the analysis of the Fermi level (methods run: r²SCAN+U) used 55 vCPU-minutes.", "A calculation may also rest on runs that weren't added for it."]}}